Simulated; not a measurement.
{"series": "Permittivity and gap: rutile TiO₂ with 1 Y for Ti and 1 M for Ti in 16 formula units, in the lowest arrangement found, stress-free", "what_changes": "M", "about": "These values are gathered from the members' own records, and the series may have further members that aren't given here. A pair of members is compared in the methods that have both. The methods disagree on it if two put it in opposite orders, each by more than any stated margin, and it's otherwise too close to tell if one is within that margin. Signs are counted likewise. A percentage is null where the mean size is within the margin. Agreement between methods doesn't show that they're right.", "quantities": [{"quantity": "1000 over the mean static permittivity", "methods_and_checks": ["DFT in VASP at 0 K, in small ordered cells, from structures that the learned potential PET-MAD proposed. Each functional has its own relaxations. A ferroelectric cell's permittivity is that of one frozen domain. So a dopant or strain that makes it more polar can lower it here, and yet raise it at room temperature, by bringing the Curie point nearer. No such permittivity has a check against measurements. Of the checks against measurements that bear on such cells, r²SCAN+rVV10 passed 1 and missed 3, as the members' records say. It missed the check of changes with doping and alloying. A doped cell is one arrangement in one shape of cell, either of which can decide the sign of a change. Undoped rutile TiO₂ is much too soft here. Its permittivity in r²SCAN+rVV10 is about 270 along a and 440 along c, against a measured 90 and 167 at room temperature, and 115 and 251 at 4 K (Samara and Peercy). So it probably turns polar too readily with strain or dopants. In PBEsol even the stress-free crystal distorts, by its vibration at (½, ½, ¼), which the real one doesn't."]}, {"quantity": "the permittivity between fields of ±1 MV/cm along the most polarisable axis", "methods_and_checks": ["DFT in VASP at 0 K, in small ordered cells, from structures that the learned potential PET-MAD proposed. Each functional has its own relaxations. Of the checks against measurements that bear on such cells, r²SCAN+rVV10 passed none and missed 1, as the members' records say. A doped cell is one arrangement in one shape of cell, either of which can decide the sign of a change."], "agreement": {"margin": 6.7, "all methods": {"on_each_pair's_order": {"agree": 2, "disagree": 3, "too_close_to_tell": 1}}}}, {"quantity": "the gap, in eV", "methods_and_checks": ["DFT in VASP at 0 K, in small ordered cells, from structures that the learned potential PET-MAD proposed. Each functional has its own relaxations, but for the hybrids and any G₀W₀, which are on the r²SCAN+rVV10 structures. Of the checks against measurements that bear on such cells, HSE06 passed 1 and missed none, as the members' records say. A doped cell is one arrangement in one shape of cell, either of which can decide the sign of a change."], "agreement": {"margin": 0.02, "all methods": {"on_each_pair's_order": {"agree": 3, "disagree": 1, "too_close_to_tell": 2}}}}]}